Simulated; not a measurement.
{"formula": "MgZrPd2Cu2Al2", "space_group": "P-4m2", "property": "orbital make-up of the electronic states", "method": {"name": "r²SCAN, with Löwdin's projections of the states", "program": "our DFT code", "known_error": "In our tests on 61 crystals, our DFT code and VASP agreed within 0.05 eV on a centre and 1 point on a share nine times in ten, but another choice of orbitals often changes a share by 10 to 60% of itself, and typically moves a centre by 0.1 eV, or by 0.3 for an early metal's d and 0.7 for a metal's p."}, "notes": ["Our DFT code projects the states on free atoms' orbitals, made orthogonal by Löwdin's method, and our own script averages over energy, so counts and shares are approximate.", "A shell's centre is the mean energy of the middle 80% of its filled states, over all its element's atoms, and its marks are the means around their 10% and 90% points. Its count includes its share of the bonds, so a formally empty shell has one too.", "Energies are from the Fermi level, and states are counted down to −12 eV, or −17 for Zr 4d and Al 3p. A shell may have gaps between its marks, so its centre is a mean and needn't be a level. Weight in a distant band can pull a mark far out, and the centre too.", "Densities of states are of both spins, and are converged to about 5%, except beside narrow peaks and in dips. Those at the Fermi level are averaged over about 0.1 eV, so beside a steep edge they take in its tail.", "The rest of the states lies in shells that aren't named, such as most elements' outer s, or in no orbital, as between the atoms. Most metals' empty p shells aren't projected on, so their neighbours' counts and shares take in part of that weight."], "values": {"filled_shells": {"Zr 4d": {"electrons_per_atom": 3.1, "centre_eV": -2.75, "lower_mark_eV": -5.8, "upper_mark_eV": -0.3}, "Pd 4d": {"electrons_per_atom": 9.3, "centre_eV": -3.84, "lower_mark_eV": -5.1, "upper_mark_eV": -2.3}, "Cu 3d": {"electrons_per_atom": 9.7, "centre_eV": -3.38, "lower_mark_eV": -4.3, "upper_mark_eV": -2.6}, "Al 3p": {"electrons_per_atom": 2.7, "centre_eV": -3.12, "lower_mark_eV": -6.0, "upper_mark_eV": -0.5}}, "states_at_the_fermi_level_per_eV_per_atom": 0.42, "mean_states_per_eV_per_atom_in_ranges_from_the_fermi_level": {"−1.5 to 0 eV": 0.47, "−0.3 to 0 eV": 0.43, "0 to 0.3 eV": 0.38, "0 to 1.5 eV": 0.3}, "shares_at_the_fermi_level_percent": {"Zr 4d": 34, "Al 3p": 26, "Pd 4d": 15, "Cu 3d": 8, "the rest": 17}, "states_at_the_fermi_level_per_eV_per_atom_of_its_element": {"Zr 4d": 1.15, "Pd 4d": 0.25, "Cu 3d": 0.14, "Al 3p": 0.44}}, "structure": {"cell": {"a": 4.441, "c": 6.19}, "sites": [["Mg", "1a", 0, 0, 0], ["Zr", "1c", 0.5, 0.5, 0.5], ["Pd", "2g", 0, 0.5, 0.2512], ["Cu", "2g", 0, 0.5, 0.7601], ["Al", "1b", 0.5, 0.5, 0], ["Al", "1d", 0, 0, 0.5]], "relaxed_in": "r²SCAN", "starting_structure": "a calculated one from the Open Quantum Materials Database"}, "ground_state": {"method": "r²SCAN", "program": "our DFT code", "energy_above_hull_meV_per_atom": 99, "magnetic_order": "none"}, "notes_on_the_results": {"notes": ["Within 1.5 eV of the Fermi level the density of states, per eV and atom and averaged over about 0.1 eV, is highest (0.52) at −0.85 eV. It stays above half of that from −2.03 to +0.68 eV, which reaches beyond those 1.5 eV. Within 1.5 eV of the Fermi level it is lowest (0.24) at +1.10 eV."]}, "run_times": {"this_property": ["Our DFT code, r²SCAN single point with density of states (8 atoms, 384 k-points, 2,475-point k-mesh for the density of states): 21 s on 16 vCPUs (AMD EPYC)."]}}